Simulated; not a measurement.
{"formula": "La2Zn6Ge3", "space_group": "P-62m", "property": "surface energy and work function", "of": {"face": "(0 0 0 1)", "terminations": ["Zn3Ge3, with La2Zn3 at 2.07 Å beneath it as cut", "La2Zn3, with Zn3Ge3 at 2.07 Å beneath it as cut"]}, "method": {"name": "r²SCAN on a slab", "program": "dft", "known_error": "In our r²SCAN tests, work functions were 0.2 eV too low on average and up to 0.7 (37 faces of 16 crystals), and five elements' mean surface energies within 21% of measurement; compounds' are untested."}, "notes": ["The surface stress is rough: in our test on one face of a metal, it went from 0.8 to 1.9 N/m with the mesh and the thickness.", "The cut breaks 11.8 La–Ge (3.17 Å), 11.8 La–Zn (3.44 Å), 11.8 Zn–Zn (2.84 Å) and 5.9 Zn–Ge (2.53 Å) bonds per nm², for the two new faces together.", "The slab's two sides differ, so its energy and stress are their means, and any pair of numbers is in the order of the terminations.", "The slab is bare and stoichiometric. A learned potential (PET-OMat) chose its cut and starting positions, from which r²SCAN relaxed it, with its middle held. A reconstruction may have been missed, and no other thickness was tried."], "structure": {"cell": {"a": 7.673, "c": 4.136}, "sites": [["La", "2c", "1/3", "2/3", 0], ["Zn", "3f", 0.1873, 0, 0], ["Zn", "3g", 0.7111, 0, 0.5], ["Ge", "3g", 0.377, 0, 0.5]], "relaxed_in": "r²SCAN", "starting_structure": "a measured one from the Crystallography Open Database", "slab": {"atoms": 33, "thickness_A": 12.4, "surface_cell": {"a": 7.67, "b": 7.67, "gamma": 120.0}}}, "values": {"mean_surface_energy_J_per_m2": 1.24, "work_function_eV": [4.85, 3.3], "mean_tensile_surface_stress_averaged_over_directions_N_per_m": 1.6, "outer_atoms_move_out_from_slab_middle_A": [{"Zn": 0.12, "Ge": 0.1}, {"La": -0.04, "Zn": -0.01}]}, "ground_state": {"method": "r²SCAN", "program": "dft", "energy_above_hull_meV_per_atom": 0, "magnetic_order": "none"}, "run_times": {"this_property": ["The learned potential PET-OMat, first guess at the structure, which DFT may not use (11 atoms): 6 s on 4 vCPUs (Intel Xeon).", "The learned potential PET-OMat, screening and relaxations of candidate slabs, 3 runs (at most 112 atoms): from 24 s (1 face) to 5.5 min (11 faces) on 16 vCPUs (AMD EPYC), summing to 6.6 min.", "r²SCAN relaxation in a fixed cell, 4 runs (cell with vacuum): from 33 s (33 atoms, 25 k-points, 6 steps) to 9.1 min (88 atoms, 15 k-points, 8 steps) on 16 vCPUs (AMD EPYC), summing to 12 min.", "r²SCAN single point, 7 runs: from 37 s (33 atoms, 64 k-points, cell with vacuum) to 6.9 min (88 atoms, 28 k-points, cell with vacuum) on 16 vCPUs, summing to 15 min.", "r²SCAN single point (11 atoms, 1,024 k-points): 51 s on 4 vCPUs (AMD EPYC).", "Together these used 9.2 vCPU-hours.", "These runs were for 4 cuts of its faces together."]}}